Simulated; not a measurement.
{"formula": "PtHBr", "space_group": "Ama2", "property": "Bader charges", "method": {"name": "r²SCAN+rVV10, with Bader's analysis of the density", "program": "our DFT code", "known_error": "In our tests on over 100 crystals, our DFT code's and VASP's mean charges of an element differed by 0.01 e in the median, and by about 0.3 e at most, in perchlorates, where our DFT code's match a calculation with all the electrons."}, "notes": ["A Bader charge is not an oxidation state: in a salt it's usually smaller, and in an alloy it also counts how the atoms share the space.", "Our own script averages the atoms' charges, and gives any maximum of the density on a bond between two like atoms of a non-metal or metalloid to those atoms.", "The values leave out spin–orbit coupling.", "The remaining notes are on the crystal's structure and ground state.", "In our tests on compounds of Rh, Ir, Pd, Pt or Au with oxygen or a halogen, the gap in r²SCAN+rVV10 was typically 30 to 50% narrower than HSE06's, which may itself be too wide.", "With spin–orbit coupling a gap in r²SCAN+rVV10 is usually too narrow, so it needn't be nearer the real one than the gap without."], "values": {"mean_charges_e": {"Pt": 0.24, "H": 0.01, "Br": -0.25}, "mean_basin_volumes_Å3": {"Pt": 20.6, "H": 3.9, "Br": 28.9}}, "structure": {"cell": {"a": 3.734, "b": 15.245, "c": 3.753}, "sites": [["Pt", "4b", 0.25, 0.0613, 0], ["H", "4a", 0, 0, 0.2782], ["Br", "4b", 0.25, 0.3359, 0.3563]], "relaxed_in": "r²SCAN+rVV10", "starting_structure": "a calculated one from the Open Quantum Materials Database"}, "ground_state": {"method": "r²SCAN+rVV10", "program": "our DFT code", "energy_above_hull_meV_per_atom": 25, "magnetic_order": "none"}, "run_times": {"this_property": ["Our DFT code, r²SCAN+rVV10 single point with Bader charges (6 atoms, 384 k-points): 35 s on 4 vCPUs (Intel Xeon)."]}}